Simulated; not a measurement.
{"formula": "Y2Pt2Ag", "space_group": "P4/mbm", "property": "plasma frequency and Fermi velocity", "method": {"name": "r²SCAN", "program": "The DFT code and BoltzTraP2 26.3.1", "known_error": "In our tests on 28 metals, its plasma frequencies missed the measured ones by 13% in the median and were mostly too high, most of all in the magnets Fe and FeSn, at 1.7 and 2.6 times the measured."}, "notes": ["BoltzTraP2 interpolated the bands from 637 irreducible k-points. The sums over the Fermi surface are at 300 K, without spin–orbit coupling. The plasma frequency is Drude's, unscreened. All electrons are taken to have one mean free path λ, which isn't calculated. Correlations that make electrons heavier are left out."], "values": {"plasma_frequency_eV": 3.93, "rms_fermi_velocity_1e5_m_per_s": 4.91, "resistivity_times_mean_free_path_1e-16_ohm_m2": 17.2, "lowest_plasma_frequency_eV": 3.69, "highest_plasma_frequency_eV": 4.37, "resistivity_times_mean_free_path_along_best_axis_1e-16_ohm_m2": 13.7, "resistivity_times_mean_free_path_along_worst_axis_1e-16_ohm_m2": 19.8}, "structure": {"cell": {"a": 7.654, "c": 3.669}, "sites": [["Y", "4g", 0.1672, 0.6672, 0], ["Pt", "4h", 0.3671, 0.8671, 0.5], ["Ag", "2b", 0, 0, 0.5]], "relaxed_in": "r²SCAN", "starting_structure": "a calculated one from the Alexandria database"}, "ground_state": {"method": "r²SCAN", "program": "dft", "energy_above_hull_meV_per_atom": 37, "magnetic_order": "none"}, "notes_on_the_results": {"notes": ["The plasma frequency is 3.69 eV in the ab plane and 4.37 along c, with a root mean square of 3.93. On their own k-mesh, these sums have 0.53 states per eV and atom at the Fermi level.", "The resistivity times λ is 19.8 × 10⁻¹⁶ Ω m² in the ab plane and 13.7 along c, with a harmonic mean of 17.2."]}, "run_times": {"this_property": ["r²SCAN single point with band energies (10 atoms, 275 k-points, bands at 48 k-points): 18 s on 4 vCPUs (AMD EPYC).", "r²SCAN single point with band energies, 6 runs (10 atoms, 275 k-points): from 10 s (bands at 110 k-points) to 19 s (bands at 320 k-points) on 16 vCPUs (AMD EPYC), summing to 85 s.", "BoltzTraP2, band interpolation and Boltzmann transport, 4 runs (10 atoms, 8 bands): from 6 s (48 irreducible k-points) to 9 s (637 irreducible k-points) on 4 vCPUs (Intel Xeon), summing to 30 s.", "Together these used 26 vCPU-minutes."]}}